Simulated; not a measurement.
{"material": "amorphous SiO₂/largely crystalline HfO₂ with an oxide layer of 75% Y and 25% Tl", "family": "dipole layers between amorphous silica and largely crystalline hafnia", "design": {"dopant": "Tl", "codopant": "Y", "share": 75}, "added_cations_1e14_per_cm2": {"Tl": 1.81, "Y": 5.44}, "method": "Learned potentials made this structure. NEP89 quenched the two films, and PET-MAD relaxed them, and then, with every mass set to 25 u, melted the middle of the stack at 5000 K, held it at 3200 K for 4.5 ps, cooled it to 1400 K in 9 ps and then to 100 K, and relaxed it. r²SCAN at 500 eV (PAW, Γ point, dipole correction) then relaxed it for up to 12 steps, towards 0.12 eV/Å. Atoms tagged 0 stayed where the potentials put them, and those tagged 2 moved as one body. The undoped stacks' and crystalline oxides' values were calculated beforehand in the DFT code, with the same PAW files. A threshold shift is the vacuum step of a blank, which is the same stack with a layer of HfO₂, less this stack's.", "check_against_measurements": "This method missed its check: for six elements, differences between mean shifts were 0.32 V off, where 0.25 was allowed and predicting no change gives 0.44. That supports a large change's direction, and not its size. The other quantities are unchecked. No measured shift was compared for Tl. Measured with Y alone, in other stacks: −0.14 V for 0.1 nm of its oxide, and −0.22 V for 0.7 nm (Zheng et al., IEEE Transactions on Electron Devices, 2022).", "limits": "There is no silicon channel, gate metal or fixed charge, and the layer was put at the interface by hand. The potentials have no explicit long-range electrostatics. PET-MAD's energies favour large dipoles more than r²SCAN's do, so it probably exaggerates differences between layers. The slab's free faces can set its gap. The melt's height is fixed by an assumed volume for each oxide, which the added thickness mostly repeats.", "note": "This is one small glass. Its step scatters from glass to glass by 0.6 to 1.2 V, depending on the layer, so only the mean of many is a prediction. A state's shares are as the DFT code divides it among the atoms, and another division would give other shares.", "zero_of_the_shifts": "The blank only adds HfO₂ to HfO₂, which should shift nothing, yet its vacuum step lies 0.26 ± 0.05 V from that of the stack with no layer, for an unknown cause. So the zero of these shifts is unsure by about that much, and those from the blank were mostly more negative than the measured ones.", "threshold_shift_of_all_cells_V": {"mean": -0.614, "standard_error": 0.071, "cells": 126, "mean_from_the_stack_with_no_layer": -0.345}, "r2SCAN": {"vacuum_step_hafnia_less_silica_eV": -0.618, "slab_gap_eV": 4.337, "highest_filled_state_shares": {"Si": 0.0, "O": 0.94, "Hf": 0.06, "Y": 0.0, "Tl": 0.0}, "lowest_empty_state_shares": {"Si": 0.01, "O": 0.39, "Hf": 0.23, "Y": 0.02, "Tl": 0.35}, "threshold_shift_V": -0.8, "largest_force_left_eV_per_angstrom": 0.15, "dopants": {"Tl": {"effective_coordination_number": 5.78, "oxygen_bond_angstrom": 2.86, "share_of_its_oxygens_on_Si": 0.86, "share_of_its_oxygens_on_Hf": 0.14}, "Y": {"effective_coordination_number": 5.58, "oxygen_bond_angstrom": 2.295, "share_of_its_oxygens_on_Si": 0.52, "share_of_its_oxygens_on_Hf": 0.59}}, "Si_O_Si_bridges": 41, "oxygens_on_one_Si": 14, "O_O_bonds": 0}, "structure_from_the_learned_potentials": {"cell_angstrom": [10.5, 10.5, 29.0], "elements": "Si O O Si Si Si Si O O Si Si O Si O O O O O O Si O O Si O O O O Si O Si O Si O O O O O O Si O O O Si O Si O Si Si O Si O Si Si O O Si O O O O O O O Si O Si O O O O O O O O O Hf Hf Hf O O O Hf O Hf O Hf O Hf Hf Hf O O O Hf O O Hf Hf O O Hf Hf O O O Hf O O Hf O O Hf O O O O O Hf Hf O O Hf O O Hf O O Hf Hf O O O O O O O O O O O Hf O O O Y Y O O Y Tl O O Tl O Y O O Y O Y O O", "tags": "000110000011010101110110011001011111011101001111100011011110010010101010121212222212222122112112112121211122111211212122112212222111211211211122111111111111111111", "positions_angstrom": [[0.76, 0.581, 5.846], [4.452, 4.374, 8.011], [8.65, 3.185, 6.734], [3.829, 7.61, 12.017], [2.758, 7.373, 9.05], [4.683, 7.5, 6.545], [5.706, 1.906, 5.938], [0.191, 9.733, 6.552], [2.17, 0.05, 5.193], [8.631, 1.666, 6.145], [7.471, 6.514, 10.775], [6.636, 0.261, 12.175], [9.533, 9.768, 7.695], [3.91, 5.437, 15.419], [4.379, 6.017, 5.932], [0.118, 8.797, 16.517], [1.183, 1.844, 6.771], [2.298, 4.551, 13.278], [4.903, 8.81, 12.034], [9.734, 4.445, 10.532], [5.341, 3.475, 5.673], [5.476, 10.287, 9.675], [8.017, 3.58, 16.326], [3.704, 10.429, 7.448], [3.813, 7.754, 7.901], [5.15, 3.577, 12.512], [1.456, 8.299, 9.163], [9.352, 4.511, 7.338], [2.787, 3.875, 6.035], [2.438, 5.058, 14.877], [4.206, 8.718, 5.554], [1.413, 3.575, 12.332], [10.087, 9.988, 9.202], [6.381, 5.311, 11.01], [2.176, 2.477, 11.453], [9.611, 0.652, 12.35], [7.197, 1.58, 5.395], [9.163, 4.691, 16.155], [3.173, 4.482, 9.032], [8.939, 5.76, 11.041], [8.646, 0.603, 7.388], [3.504, 7.424, 10.454], [1.56, 3.396, 6.982], [2.054, 3.38, 8.527], [5.343, 10.227, 11.39], [2.519, 7.86, 12.907], [0.708, 9.346, 10.194], [4.94, 4.898, 11.663], [4.088, 0.723, 11.772], [7.62, 7.162, 7.694], [9.89, 1.242, 5.152], [4.726, 0.668, 8.478], [9.361, 2.2, 12.576], [1.348, 6.266, 14.985], [8.622, 8.436, 7.69], [2.883, 1.187, 10.783], [7.235, 6.812, 9.196], [3.692, 1.562, 9.408], [3.824, 4.517, 10.501], [9.582, 4.357, 8.934], [0.354, 4.46, 6.703], [1.804, 0.003, 10.574], [4.675, 0.869, 5.218], [4.265, 4.461, 6.387], [0.704, 4.708, 11.29], [3.661, 10.243, 5.823], [2.321, 5.844, 8.775], [8.454, 5.859, 7.109], [0.056, 8.569, 11.462], [5.608, 1.663, 7.555], [7.469, 7.83, 11.627], [6.298, 7.531, 6.806], [2.316, 1.527, 20.228], [6.507, 1.564, 23.846], [8.652, 9.61, 15.089], [5.069, 1.563, 22.32], [3.661, 10.416, 19.628], [10.325, 5.059, 22.316], [6.182, 10.312, 22.033], [8.952, 5.058, 23.784], [3.656, 6.819, 21.84], [10.319, 1.563, 22.317], [9.378, 7.379, 13.927], [5.067, 8.565, 22.325], [3.654, 10.316, 21.837], [7.655, 10.312, 23.418], [8.914, 3.303, 21.832], [0.887, 1.669, 18.759], [7.657, 6.811, 23.418], [7.658, 3.308, 23.416], [7.202, 7.558, 16.698], [4.887, 6.971, 18.076], [3.696, 8.568, 23.798], [9.028, 7.692, 15.843], [7.591, 8.455, 19.69], [8.907, 6.813, 21.833], [0.699, 8.276, 18.43], [8.725, 10.356, 19.721], [1.255, 8.564, 23.845], [4.908, 1.622, 20.056], [2.405, 6.813, 23.422], [3.565, 3.15, 19.696], [6.19, 3.312, 22.024], [7.837, 10.238, 17.788], [9.708, 6.836, 17.939], [8.548, 3.464, 19.713], [0.941, 3.311, 22.025], [6.513, 5.059, 23.845], [9.512, 0.318, 16.475], [7.297, 3.642, 17.851], [4.472, 3.117, 17.739], [2.406, 3.311, 23.419], [8.244, 1.935, 16.208], [9.922, 3.109, 18.313], [0.934, 6.813, 22.032], [7.456, 5.2, 19.821], [0.932, 10.314, 22.031], [3.562, 6.973, 19.606], [2.402, 10.314, 23.422], [8.948, 8.563, 23.788], [4.32, 1.682, 15.326], [6.252, 8.53, 18.215], [3.698, 1.564, 23.794], [3.663, 3.31, 21.836], [2.899, 2.176, 16.521], [6.182, 6.814, 22.034], [1.261, 5.06, 23.845], [10.319, 8.564, 22.318], [5.074, 5.06, 22.321], [2.001, 3.397, 18.419], [10.323, 10.361, 18.423], [7.606, 1.586, 19.698], [8.904, 10.314, 21.831], [4.226, 5.062, 20.032], [10.117, 8.453, 20.148], [6.508, 8.562, 23.848], [10.043, 1.493, 20.289], [5.121, 10.161, 18.097], [1.255, 1.566, 23.846], [4.838, 8.574, 20.159], [8.728, 6.658, 19.79], [10.034, 5.075, 20.169], [3.701, 5.062, 23.79], [8.948, 1.558, 23.79], [5.997, 2.31, 13.925], [0.595, 6.799, 12.792], [0.221, 2.928, 13.194], [4.492, 6.21, 12.498], [6.304, 1.543, 17.962], [2.992, 8.281, 15.42], [2.748, 0.75, 17.946], [2.386, 8.831, 19.425], [6.838, 2.526, 10.3], [1.902, 3.85, 15.831], [5.4, 5.04, 16.946], [9.251, 3.005, 11.078], [8.034, 2.576, 13.35], [8.56, 9.333, 12.736], [1.892, 6.561, 18.433], [0.495, 4.858, 17.462], [0.745, 1.4, 16.528], [6.639, 3.898, 15.465]]}, "structure_after_r2SCAN": {"cell_angstrom": [10.5, 10.5, 29.0], "elements": "Si O O Si Si Si Si O O Si Si O Si O O O O O O Si O O Si O O O O Si O Si O Si O O O O O O Si O O O Si O Si O Si Si O Si O Si Si O O Si O O O O O O O Si O Si O O O O O O O O O Hf Hf Hf O O O Hf O Hf O Hf O Hf Hf Hf O O O Hf O O Hf Hf O O Hf Hf O O O Hf O O Hf O O Hf O O O O O Hf Hf O O Hf O O Hf O O Hf Hf O O O O O O O O O O O Hf O O O Y Y O O Y Tl O O Tl O Y O O Y O Y O O", "tags": "000110000011010101110110011001011111011101001111100011011110010010101010121212222212222122112112112121211122111211212122112212222111211211211122111111111111111111", "positions_angstrom": [[0.76, 0.581, 5.846], [4.452, 4.374, 8.011], [8.65, 3.185, 6.734], [3.855, 7.561, 11.997], [2.749, 7.366, 9.028], [4.683, 7.5, 6.545], [5.706, 1.906, 5.938], [0.191, 9.733, 6.552], [2.17, 0.05, 5.193], [8.631, 1.666, 6.145], [7.442, 6.398, 10.747], [6.66, 0.234, 12.076], [9.533, 9.768, 7.695], [3.879, 5.519, 15.248], [4.379, 6.017, 5.932], [-0.163, 8.766, 16.125], [1.183, 1.844, 6.771], [2.34, 4.678, 13.047], [4.901, 8.786, 12.018], [9.75, 4.382, 10.506], [5.341, 3.475, 5.673], [5.459, 10.248, 9.645], [7.878, 3.523, 15.87], [3.704, 10.429, 7.448], [3.813, 7.754, 7.901], [5.076, 3.471, 12.425], [1.457, 8.312, 9.093], [9.352, 4.511, 7.338], [2.787, 3.875, 6.035], [2.47, 5.047, 14.672], [4.206, 8.718, 5.554], [1.443, 3.613, 12.216], [10.083, 10.006, 9.2], [6.37, 5.174, 10.922], [2.193, 2.454, 11.422], [9.645, 0.639, 12.538], [7.197, 1.58, 5.395], [9.06, 4.588, 15.682], [3.161, 4.491, 9.012], [8.898, 5.64, 11.057], [8.646, 0.603, 7.388], [3.468, 7.421, 10.442], [1.56, 3.396, 6.982], [2.054, 3.38, 8.527], [5.339, 10.183, 11.347], [2.545, 7.763, 12.898], [0.731, 9.338, 10.148], [4.932, 4.825, 11.622], [4.097, 0.684, 11.761], [7.62, 7.162, 7.694], [9.89, 1.242, 5.152], [4.726, 0.668, 8.478], [9.434, 2.207, 12.519], [1.261, 6.121, 14.905], [8.622, 8.436, 7.69], [2.904, 1.166, 10.769], [7.234, 6.755, 9.176], [3.709, 1.566, 9.405], [3.775, 4.527, 10.484], [9.582, 4.357, 8.934], [0.354, 4.46, 6.703], [1.824, -0.017, 10.549], [4.675, 0.869, 5.218], [4.265, 4.461, 6.387], [0.731, 4.716, 11.166], [3.661, 10.243, 5.823], [2.306, 5.846, 8.733], [8.454, 5.859, 7.109], [0.071, 8.541, 11.392], [5.608, 1.663, 7.555], [7.387, 7.722, 11.581], [6.298, 7.531, 6.806], [2.049, 1.497, 19.758], [6.203, 1.545, 23.42], [8.262, 9.429, 14.784], [4.765, 1.544, 21.894], [3.405, 10.41, 19.212], [10.02, 5.04, 21.89], [5.877, 10.293, 21.608], [8.648, 5.038, 23.358], [3.351, 6.8, 21.415], [10.015, 1.544, 21.892], [9.329, 7.273, 13.725], [4.762, 8.546, 21.9], [3.349, 10.297, 21.412], [7.35, 10.293, 22.992], [8.609, 3.284, 21.407], [0.627, 1.661, 18.278], [7.353, 6.792, 22.993], [7.353, 3.289, 22.99], [6.902, 7.268, 16.479], [4.579, 6.988, 17.71], [3.392, 8.549, 23.372], [8.74, 7.582, 15.572], [7.329, 8.437, 19.346], [8.603, 6.794, 21.408], [0.447, 8.253, 18.041], [8.446, 10.362, 19.308], [0.951, 8.544, 23.42], [4.629, 1.588, 19.69], [2.1, 6.794, 22.997], [3.338, 3.134, 19.308], [5.886, 3.292, 21.599], [7.576, 10.123, 17.37], [9.481, 6.782, 17.508], [8.317, 3.434, 19.254], [0.636, 3.292, 21.599], [6.208, 5.04, 23.42], [9.278, 0.198, 16.078], [7.186, 3.579, 17.398], [4.364, 3.128, 17.434], [2.102, 3.292, 22.994], [7.946, 1.846, 15.722], [9.742, 3.152, 17.902], [0.629, 6.794, 21.606], [7.16, 5.202, 19.253], [0.627, 10.295, 21.606], [3.272, 6.942, 19.223], [2.098, 10.295, 22.996], [8.644, 8.544, 23.363], [4.6, 1.549, 15.31], [5.969, 8.504, 17.912], [3.393, 1.544, 23.369], [3.358, 3.29, 21.411], [2.981, 2.162, 16.229], [5.878, 6.795, 21.609], [0.956, 5.041, 23.42], [10.014, 8.545, 21.892], [4.769, 5.041, 21.896], [1.841, 3.357, 17.95], [10.054, 10.328, 18.032], [7.348, 1.563, 19.187], [8.599, 10.295, 21.406], [3.992, 5.051, 19.648], [9.863, 8.402, 19.726], [6.204, 8.543, 23.423], [9.767, 1.504, 19.843], [4.887, 10.145, 17.723], [0.951, 1.547, 23.421], [4.574, 8.559, 19.748], [8.463, 6.628, 19.358], [9.728, 5.061, 19.775], [3.397, 5.043, 23.365], [8.643, 1.539, 23.365], [6.081, 2.159, 13.717], [0.603, 6.739, 12.712], [0.26, 3.008, 13.12], [4.582, 6.182, 12.428], [6.088, 1.486, 17.366], [2.985, 8.185, 15.4], [2.519, 0.715, 17.482], [2.134, 8.82, 18.982], [6.938, 2.505, 10.256], [1.964, 3.698, 15.399], [5.503, 5.164, 16.722], [9.437, 2.861, 10.952], [8.045, 2.725, 13.071], [8.551, 9.252, 12.572], [1.619, 6.517, 18.072], [0.376, 4.833, 16.957], [0.388, 1.354, 16.147], [6.505, 3.948, 15.075]]}, "run_times": ["melt and quench of 2 cells with the learned potential PET-MAD, 64 runs (162 atoms): 1,993 to 5,493 s each on 4 vCPUs (AMD EPYC, Intel Xeon).", "r²SCAN relaxation, 126 runs (162 atoms): 98 to 1,571 s each on 16 vCPUs (AMD EPYC, Intel Xeon).", "HSE06 single point, 3 runs (162 atoms): 834 to 1,563 s each on 16 vCPUs (Intel Xeon)."]}